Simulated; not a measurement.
{"formula": "Ni6AsP", "space_group": "Amm2", "property": "optical response and colour of a metal", "method": {"name": "r²SCAN", "program": "dft", "known_error": "In our tests on 21 metals, its reflectance near 633 nm missed the measured one by 4 percentage points in the median, but by 19 to 28 in copper, TiN and AuAl₂, and in an earlier test by 38 in VN."}, "notes": ["The spectrum is that of independent particles, without local fields or spin–orbit coupling. The free electrons' damping isn't calculated, but taken as 0.1 eV. The transitions between bands are smeared by 0.1 eV, and their lifetimes, which would smooth peaks and dips, are left out.", "A reflectance is a flat surface's at normal incidence, and the colour is that of its mirror reflection in daylight. They and ε are means over polarisations. The film is free-standing and has that mean ε, and the sunlight is AM1.5G. The sphere is far smaller than the wavelength, and a value for a range is a mean over photon energy.", "The lowest plasmon is taken as the first energy at which ε₁ rises through zero with an ε₂ under 2, or under 5 if that zero is sharp. The strongest peak of energy loss can lie far higher. Over 8 eV ε₁ often grazes zero, so the plasmon can be many eV wide, and another zero could have counted. Its energy hasn't been tested against measurement."], "values": {"unscreened_plasma_energy_of_free_electrons_eV": 4.04, "least_unscreened_plasma_energy_over_polarisations_eV": 3.42, "polarisation_of_plasmon_and_onset": "along a", "lowest_plasmon_eV": 19.47, "interband_onset_eV": null, "reflectance_percent": {"450 nm": 46, "550 nm": 50, "633 nm": 54, "650 nm": 54}, "permittivity_at_633_nm": {"ε1": -2.4, "ε2": 16}, "interband_ε2": {"0.5 eV": 63, "0.75 eV": 40, "1 eV": 31, "1.25 eV": 25, "1.5 eV": 21, "2 eV": 16, "3 eV": 12, "5 eV": 7.0}, "plasmonic_quality_−ε1/ε2_at_633_nm": 0.15, "colour_CIELAB": {"L*": 76, "a*": 1, "b*": 4, "C*": 5}, "sunlight_absorbed_by_an_opaque_piece_percent": 41, "daylight_through_a_10_nm_film_percent": 30, "width_of_hyperbolic_range_eV": 0.0, "absorption_of_a_small_sphere_in_water_um2_per_um3": {"400 to 700 nm": 18, "700 to 1350 nm": 6.1}, "mean_interband_ε2_from_800_to_2500_nm": 34}, "structure": {"cell": {"a": 3.519, "b": 6.431, "c": 7.829}, "sites": [["Ni", "2a", 0, 0, 0], ["Ni", "2b", 0.5, 0, 0.2171], ["Ni", "4d", 0, 0.1961, 0.7208], ["Ni", "4e", 0.5, 0.2231, 0.4883], ["As", "2a", 0, 0, 0.4153], ["P", "2b", 0.5, 0, 0.8159]], "relaxed_in": "r²SCAN", "starting_structure": "a calculated one from the Alexandria database"}, "ground_state": {"method": "r²SCAN", "program": "dft", "energy_above_hull_meV_per_atom": 76, "magnetic_order": "none"}, "notes_on_the_results": {"notes": ["The free electrons' plasma energy is 4.04 eV (4.8 along a, 3.4 along b and 3.7 along c). The plasmon is given for light polarised along a, where the crystal conducts best. That polarisation's ε₁ first rises through zero at 1.80 eV, but with an ε₂ of 16 that is too damped to count as a plasmon. The lowest zero that is sharp, or has little loss, is the plasmon at 19.47 eV.", "For light polarised along a, the ε₂ of the transitions between bands is already over 1 at 0.3 eV, the lowest energy that is looked at, so no onset is given. A clear window, in which it stays under 1 just above the plasmon, is looked for only where the plasmon lies under 5 eV.", "At 633 nm, by axis, ε is 0.29 + 17i along a, −7.0 + 15i along b and −0.39 + 16i along c. Depending on the polarisation, it reflects 51% along a, 60% along b and 50% along c, a contrast of 10 points.", "The absorption of a small sphere of it in water has no strong, clear peak between 0.5 and 5 eV, but rises to 56 μm² per μm³ by 5 eV. The sphere's plasmon needs ε₁ near −3.5 and a small ε₂.", "From 1.81 eV to 3.73 eV, ε₁ is negative for one polarisation and positive for another, and that is the widest of several such stretches. But to count as hyperbolic it has to be larger in size than ε₂ in both, and no such range is 0.05 eV wide. Within that stretch it comes nearest at 3.08 eV, where ε is −1.9 + 13i along a, 1.0 + 11i along b and 0.37 + 12i along c."]}, "run_times": {"this_property": ["r²SCAN single point with independent-particle optics (8 atoms, 686 k-points, 127 bands, k·p interpolation between the k-points): 3.4 min on 4 vCPUs (AMD EPYC)."]}}